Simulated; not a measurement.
{"formula": "TlCaHgBr5", "space_group": "C2/c", "property": "electric field gradients and quadrupole couplings", "method": {"name": "r²SCAN+rVV10", "program": "dft", "known_error": "These runs use's own PAW data, which differ from the ground state's."}, "notes": ["The gradients are for atoms at rest. Vzz is the tensor's principal value of largest size. A coupling is the size of eQVzz/h, for the isotope's tabulated quadrupole moment Q (Stone, IAEA, INDC(NDS)-0833, 2021). A site's number counts its element's sites in the structure's order.", "Spin–orbit coupling is left out, which can move the gradients at and beside Tl and Hg. In our tests it moved some heavy elements' by next to nothing, and Bi's in Bi₂Se₃ by over half.", "We haven't compared a gradient at Tl and Hg with measurement, so the known error doesn't cover it.", "The remaining notes are on the crystal's structure and ground state.", "Without spin–orbit coupling, the gap in r²SCAN+rVV10 of a halide of Tl or Pb is typically about 10% too narrow."], "values": {"sites": {"Tl": {"Vzz_1e21_V_per_m2": 13.3, "asymmetry": 0.06}, "Ca": {"Vzz_1e21_V_per_m2": -2.04, "asymmetry": 0.19, "isotope": "43Ca", "quadrupole_coupling_size_MHz": 2.01, "highest_NQR_line_MHz": 0.429}, "Hg": {"Vzz_1e21_V_per_m2": -10.2, "asymmetry": 0.1, "Vzz_axis": "at 52° to its shortest bond (to Br)", "isotope": "201Hg", "quadrupole_coupling_size_MHz": 95.2, "highest_NQR_line_MHz": 47.7}, "Br1": {"Vzz_1e21_V_per_m2": -8.06, "asymmetry": 0.21, "isotope": "79Br", "quadrupole_coupling_size_MHz": 60.2, "highest_NQR_line_MHz": 30.3}, "Br2": {"Vzz_1e21_V_per_m2": 25.4, "asymmetry": 0.17, "isotope": "79Br", "quadrupole_coupling_size_MHz": 190, "highest_NQR_line_MHz": 95.3}, "Br3": {"Vzz_1e21_V_per_m2": 27.3, "asymmetry": 0.16, "isotope": "79Br", "quadrupole_coupling_size_MHz": 204, "highest_NQR_line_MHz": 102}}}, "structure": {"cell": {"a": 9.318, "b": 12.342, "c": 10.228, "beta": 111.72}, "sites": [["Tl", "4e", 0, 0.3496, 0.25], ["Ca", "4a", 0, 0, 0], ["Hg", "4e", 0, 0.6749, 0.25], ["Br", "4e", 0, 0.0905, 0.25], ["Br", "8f", 0.1323, 0.2099, 0.6088], ["Br", "8f", 0.1859, 0.4358, 0.9689]], "relaxed_in": "r²SCAN+rVV10", "starting_structure": "a calculated one from the Alexandria database"}, "ground_state": {"method": "r²SCAN+rVV10", "program": "dft", "energy_above_hull_meV_per_atom": 52, "magnetic_order": "none"}, "run_times": {"this_property": ["r²SCAN+rVV10 single point with electric field gradients (16 atoms, 84 k-points): 58 s on 4 vCPUs (Intel Xeon)."]}}